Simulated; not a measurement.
{"reaction": "GaCl2(OH) → GaCl2 + OH", "what": "Loss of OH from dichloro(hydroxo)gallium as a radical, in the gas", "ligands": {"OH": "hydroxo"}, "about": "Each species is calculated as one uncharged molecule in vacuum, in its lowest form found, whatever its form in a real solid, liquid or vapour. Molecules are chosen to fill series, and some have never been made.", "series": ["Loss of OH from MCl2(OH) as a radical, in the gas", "Loss of X from GaCl2X as a radical, in the gas", "Loss of OH from Ga(OH)Z2 as a radical, in the gas", "Loss of OH from Ga(OH)ₙCl₃₋ₙ as a radical, in the gas"], "method": {"program": "The DFT code, in Gaussian basis sets, with all electrons and scalar relativity (X2C).", "structures": "Shapes, conformers and spins were searched with the learned potential OrbMol-v2. The lowest few of each spin were then relaxed in PBE0-D3(BJ), which also gave the harmonic vibrations. That used x2c-TZVPPall on C and H, and the energies' basis on other atoms.", "energies": "Single points on those structures, each with a search for lower electronic states, in x2c-TZVPPall (quadruple zeta from K on) with added diffuse functions, and with no counterpoise correction. Open shells are unrestricted, and so is a singlet where that lowers it. Each species has the spin that is lowest in ωB97M-V, which is the main method. ωB97M(2) is a double hybrid.", "CCSD(T)": "On restricted Hartree–Fock orbitals, in x2c-TZVPPall, plus MP2's change on going to x2c-QZVPPall with added diffuse functions. Hf to Hg instead have cc-pwCVTZ-PP and cc-pwCVQZ-PP, with core potentials. The valence is correlated, with any shells just under it, and the rest is frozen. It isn't extrapolated to a complete basis.", "thermal_terms": "An ideal gas at 1 bar, of rigid rotors with PBE0-D3(BJ)'s unscaled harmonic vibrations. The entropy of modes under about 100 cm⁻¹ is damped by Grimme's formula. Only one conformer counts, so entropies and free energies of floppy molecules are rough. All the methods share these terms, and the spin–orbit shift.", "charges_and_bond_orders": "Intrinsic charges and spin populations come from the DFT code's own form of intrinsic atomic orbitals, and bond orders are Wiberg–Mayer indices in similar orbitals.", "spin_orbit_coupling": "Only degenerate radicals' first-order lowering is counted, from their PBE0 orbitals, or for a free atom from the DFT code's built-in PBE atom."}, "check_against_measurements": "This reaction counts as unchecked, as the check had too few cases like it. On 36 measured main-group bond enthalpies (nearly all to H, halogens or alkyls, and none of them to Ga or In), ωB97M-V is off by a mean of 10 kJ/mol (3.1%), and passes the marks that were set beforehand.", "check_of_the_search": "Of 139 random reactions that were searched again, with 2.5 times the effort and other random starts, 0 of 263 species and 2 of 32 saddles came out over 4 kJ/mol lower. The largest fall in a barrier was 41 kJ/mol (13%). The reaction enthalpies moved by a mean of 0.1 kJ/mol (0.04%). That leaves out 1 whose repeat hadn't ended.", "products_less_reactants": {"enthalpy_at_298_K_kJ_per_mol": {"ωB97M-V": 410.5, "PBE0-D3(BJ)": 398.7, "r²SCAN-D4": 400.2, "ωB97M(2)": 421.3, "CCSD(T)": 423.1}, "agreement": "The 5 values agree on its sign. They span 24 kJ/mol, or 6% of ωB97M-V's.", "its_parts_kJ_per_mol": {"ωB97M-V electronic energy": 421.6, "spin–orbit shift": -0.8, "PBE0-D3(BJ) zero-point energy": -15.1, "heating to 298 K": 4.9}, "PBE0-D3(BJ)_entropy_at_298_K_J_per_mol_K": 151, "ωB97M-V_Gibbs_energy_at_1_bar_kJ_per_mol": {"298 K": 365, "500 K": 335, "700 K": 305}, "D3(BJ)_dispersion's_part_of_PBE0's_value_kJ_per_mol": 2.9}, "the_broken_bond_in_PBE0-D3(BJ)": {"ligand": "OH", "distances_Å": {"Ga–O": 1.756}, "bond_order": 0.89, "relaxed_force_constant_N_per_m": 410, "ligand's_intrinsic_charge_e": -0.41, "ligand's_Bader_charge_e": -0.6, "electronic_energy_to_part_the_unrelaxed_fragments_kJ_per_mol": 412, "their_relaxation_afterwards_kJ_per_mol": {"the rest": -3, "the ligand": 0}}, "ceilings_on_the_rate": {"method": "A rough ceiling, as no path was searched: the equilibrium constant, times the rate at which the two products would rejoin if every collision of hard spheres 5 Å across did so, and at most kT/h. A barrier to rejoining, a change of spin or the need to line up makes the real rate lower, perhaps by powers of ten. It's the forward rate alone, in the high-pressure limit, so a small molecule at a reactor's pressure can be far slower, and a surface far faster. The rates aren't checked against measurements, and an error of 10 kJ/mol changes one 8-fold at 300 °C. The methods share their entropies, whose error can be tenfold too, and isn't in the spread.", "200 °C": {"log10_of_the_rate_per_s": {"ωB97M-V": -27.4, "PBE0-D3(BJ)": -26.1, "r²SCAN-D4": -26.3, "ωB97M(2)": -28.6, "CCSD(T)": -28.8}, "spread_across_methods_in_powers_of_ten": 2.7, "in_ωB97M-V": {"set_by": "the products' parting", "ΔH_kJ_per_mol": 410, "log10_of_the_prefactor_of_exp(−ΔH/RT)_per_s": 17.9}}, "300 °C": {"log10_of_the_rate_per_s": {"ωB97M-V": -19.5, "PBE0-D3(BJ)": -18.5, "r²SCAN-D4": -18.6, "ωB97M(2)": -20.5, "CCSD(T)": -20.7}, "spread_across_methods_in_powers_of_ten": 2.2, "in_ωB97M-V": {"set_by": "the products' parting", "ΔH_kJ_per_mol": 410, "log10_of_the_prefactor_of_exp(−ΔH/RT)_per_s": 17.8}}, "400 °C": {"log10_of_the_rate_per_s": {"ωB97M-V": -14.0, "PBE0-D3(BJ)": -13.1, "r²SCAN-D4": -13.2, "ωB97M(2)": -14.9, "CCSD(T)": -15.0}, "spread_across_methods_in_powers_of_ten": 1.9, "in_ωB97M-V": {"set_by": "the products' parting", "ΔH_kJ_per_mol": 409, "log10_of_the_prefactor_of_exp(−ΔH/RT)_per_s": 17.7}}}, "species": [{"species": "GaCl2(OH)", "name": "dichloro(hydroxo)gallium", "formula": "HCl2GaO", "spin": "singlet", "starts_relaxed": {"by the learned potential": 24, "by DFT, until clearly higher": 3}, "in_PBE0-D3(BJ)": {"bonds_to_the_centre": [{"ligand": "Cl", "count": 1, "distances_Å": {"Ga–Cl": 2.1}, "bond_order": 1.01, "relaxed_force_constant_N_per_m": 273, "ligand's_intrinsic_charge_e": -0.29}, {"ligand": "Cl", "count": 1, "distances_Å": {"Ga–Cl": 2.114}, "bond_order": 0.97, "relaxed_force_constant_N_per_m": 257, "ligand's_intrinsic_charge_e": -0.31}, {"ligand": "OH", "count": 1, "distances_Å": {"Ga–O": 1.756}, "bond_order": 0.89, "relaxed_force_constant_N_per_m": 410, "ligand's_intrinsic_charge_e": -0.41}], "angles_degrees": {"Cl–Ga–Cl": [121], "Cl–Ga–O": [119, 121]}, "centre's_charge_e": {"intrinsic": 1.0, "Bader": 1.71}, "dipole_moment_D": 1.38, "highest_filled_level_eV": -9.44, "orbital_gap_eV": 7.65, "zero_point_energy_kJ_per_mol": 43.0, "entropy_at_298_K_J_per_mol_K": 334, "strongest_harmonic_infrared_bands_[cm⁻¹,km/mol]": [[364, 91], [462, 90], [730, 103], [881, 95], [3898, 87]], "atoms_Å": "Ga 0.000 0.000 0.000; Cl -0.333 0.866 -1.884; Cl 1.883 -0.824 0.493; O -1.319 -0.025 1.158; H -1.081 -0.439 1.990"}}, {"species": "GaCl2", "name": "gallium dichloride", "formula": "Cl2Ga", "spin": "doublet", "⟨S²⟩_in_ωB97M-V": 0.754, "starts_relaxed": {"by the learned potential": 8, "by DFT, until clearly higher": 3}, "in_PBE0-D3(BJ)": {"bonds_to_the_centre": [{"ligand": "Cl", "count": 2, "distances_Å": {"Ga–Cl": 2.154}, "bond_order": 1.04, "relaxed_force_constant_N_per_m": 208, "ligand's_intrinsic_charge_e": -0.29}], "angles_degrees": {"Cl–Ga–Cl": [119]}, "centre's_charge_e": {"intrinsic": 0.58, "Bader": 1.1}, "centre's_intrinsic_spin_population": 0.69, "dipole_moment_D": 1.74, "highest_filled_level_eV": -7.15, "orbital_gap_eV": 2.98, "zero_point_energy_kJ_per_mol": 5.3, "entropy_at_298_K_J_per_mol_K": 302, "strongest_harmonic_infrared_bands_[cm⁻¹,km/mol]": [[113, 4], [363, 22], [412, 102]], "atoms_Å": "Ga 0.000 0.000 0.000; Cl -2.016 -0.518 0.554; Cl 1.107 -1.304 -1.309"}}, {"species": "OH", "name": "hydroxyl radical", "formula": "HO", "smiles": "[OH]", "spin": "doublet", "⟨S²⟩_in_ωB97M-V": 0.753}], "run_times": ["search over shapes, conformers and spins, with the learned potential OrbMol-v2, 3 runs (2 to 5 atoms): 12 to 15 s each on 4 vCPUs (AMD EPYC, Intel Xeon).", "PBE0-D3(BJ) relaxations and vibrations, in the DFT code, 3 runs (2 to 5 atoms): 5 to 117 s each on 4 vCPUs (AMD EPYC).", "single points in four functionals, with PBE0's charges and bond orders, in the DFT code, 3 runs (2 to 5 atoms): 8 to 49 s each on 4 vCPUs (AMD EPYC).", "CCSD(T) in a triple-zeta basis, and MP2 in a quadruple-zeta one, in the DFT code (5 atoms): 17 s on 8 vCPUs (AMD EPYC).", "CCSD(T) in a triple-zeta basis, and MP2 in a quadruple-zeta one, in the DFT code, 2 runs (2 to 3 atoms): 3 to 15 s each on 4 vCPUs (AMD EPYC).", "PBE0-D3(BJ) single points of the two unrelaxed fragments, in the DFT code (3 atoms): 7 s on 4 vCPUs (AMD EPYC)."]}